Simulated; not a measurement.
{"formula": "LiBa2ReO6", "space_group": "Fm-3m", "property": "lattice thermal conductivity", "of": {"temperature_K": 300}, "method": {"name": "the phonons' Boltzmann equation with three-phonon, four-phonon and isotope scattering, and wave-like tunnelling between branches, on forces from r²SCAN", "program": "The DFT code, phono3py 4.13 and FourPhonon 1.3, with our own scripts for the force constants", "known_error": "In our test of r²SCAN near 300 K on 7 crystals with such strongly damped phonons, it was typically a factor of 1.4 from the measured value, and mostly too low."}, "notes": ["The crystal is taken as perfectly ordered, and any mixing of its elements on one kind of site, as in a solid solution, would usually lower the conductivity, and greatly if their masses differ widely.", "The conductivity is a mean over directions, for the perfect lattice as it is at 0 K, whether or not that survives to this temperature.", "The force constants were fitted to the forces in 52 randomly displaced supercells, with Born charges found by perturbation theory with r²SCAN.", "The strongest bonds set the cubic forces' share, which says little of a loosely held atom.", "The carriers' medians are weighted by the heat that each mode carries, and that of the free path needn't be the product of the other two. These medians follow whichever modes still carry the heat, so more scattering can raise them.", "Branches are counted from the lowest at each wavevector.", "The phonons' mesh has 729 wavevectors, and a listed mode's share of the heat is that of all its equivalent wavevectors together. The modes nearest Γ also stand for the longer waves that the mesh misses, so their shares, and those of the lowest frequencies, depend on the mesh.", "Tunnelling between branches is in the conductivity, and is left out of the shares of the heat and of the medians.", "Wavevectors q are in the reciprocal axes of the conventional cell.", "The values leave out spin–orbit coupling.", "The remaining notes are on the crystal's structure and ground state.", "The gap in r²SCAN is typically 20 to 30% too narrow, by our tests."], "caution": "Some of these results are doubtful; see the notes after them.", "values": {"conductivity_W_per_m_K": 2.8, "isotopically_pure_conductivity_W_per_m_K": 2.8, "conductivity_in_100_nm_grains_W_per_m_K": 2.4, "frequency_below_which_heat_is_carried_in_100_nm_grains_cm-1": {"50%": 69, "90%": 369}, "percent_of_heat_by_the_lowest_three_branches_in_100_nm_grains": 59, "lattice_thermal_diffusivity_mm2_per_s": 1.1, "isochoric_heat_capacity_MJ_per_m3_K": 2.47, "heat_carriers": {"median_free_path_nm": 11, "median_speed_km_per_s": 2.3, "median_lifetime_ps": 5.0, "percent_of_heat_capacity_that_carries_half_the_heat": 1.8}, "frequency_below_which_heat_is_carried_cm-1": {"50%": 63, "90%": 350}, "percent_of_heat_by_frequency_cm-1": {"0 to 50": 35, "50 to 100": 34, "100 to 150": 10, "150 to 200": 7, "200 to 250": 1, "250 to 300": 2, "300 to 350": 0, "350 to 400": 3, "400 to 450": 3, "over 450": 4}, "percent_of_heat_by_branch": {"1": 21, "2": 21, "3": 23, "4": 2, "5": 3, "6": 5, "7 to 30": 24}, "modes_that_carry_the_most_heat": [{"branch": 3, "at": "q = (1/9, 1/9, 1/9)", "equivalent_wavevectors": 8, "frequency_cm-1": 40, "speed_km_per_s": 4.9, "lifetime_ps": 10, "percent_of_heat": 6.2}, {"branch": 3, "at": "q = (1/3, 1/9, 1/9)", "equivalent_wavevectors": 24, "frequency_cm-1": 69, "speed_km_per_s": 4.0, "lifetime_ps": 5.8, "percent_of_heat": 5.1}, {"branch": 3, "at": "q = (2/9, 2/9, 0)", "equivalent_wavevectors": 12, "frequency_cm-1": 61, "speed_km_per_s": 4.2, "lifetime_ps": 7.6, "percent_of_heat": 4.0}, {"branch": 1, "at": "q = (2/9, 0, 0)", "equivalent_wavevectors": 6, "frequency_cm-1": 28, "speed_km_per_s": 2.9, "lifetime_ps": 27, "percent_of_heat": 3.9}, {"branch": 2, "at": "q = (2/9, 0, 0)", "equivalent_wavevectors": 6, "frequency_cm-1": 28, "speed_km_per_s": 2.9, "lifetime_ps": 27, "percent_of_heat": 3.9}, {"branch": 1, "at": "q = (1/9, 1/9, 1/9)", "equivalent_wavevectors": 8, "frequency_cm-1": 19, "speed_km_per_s": 2.3, "lifetime_ps": 27, "percent_of_heat": 3.6}, {"branch": 2, "at": "q = (1/9, 1/9, 1/9)", "equivalent_wavevectors": 8, "frequency_cm-1": 19, "speed_km_per_s": 2.3, "lifetime_ps": 27, "percent_of_heat": 3.6}, {"branch": 1, "at": "q = (1/3, 1/9, 1/9)", "equivalent_wavevectors": 24, "frequency_cm-1": 37, "speed_km_per_s": 2.6, "lifetime_ps": 7.2, "percent_of_heat": 2.5}], "heat_capacity_weighted_anharmonic_linewidth_percent_of_frequency": 4.2, "that_linewidth_without_four_phonon_scattering_percent": 2.6, "cubic_forces_at_classical_thermal_displacements_percent_of_harmonic": 17, "four_phonon_percent_of_heat_carrying_phonons_scattering": 14, "tunnelling_percent_of_conductivity": 13}, "structure": {"cell": {"a": 8.123}, "sites": [["Li", "4a", 0, 0, 0], ["Ba", "8c", 0.25, 0.25, 0.25], ["Re", "4b", 0.5, 0.5, 0.5], ["O", "24e", 0.2685, 0, 0]], "relaxed_in": "r²SCAN", "starting_structure": "a calculated one from the Materials Project"}, "ground_state": {"method": "r²SCAN", "program": "dft", "energy_above_hull_meV_per_atom": 0, "magnetic_order": "none"}, "notes_on_the_results": {"notes": ["The conductivity would be 17% higher without four-phonon scattering, and unchanged in the relaxation-time approximation.", "Our own correction for the longest sound waves, which phono3py's mesh samples poorly, gives 10% of the conductivity.", "The grains' walls are taken to scatter every phonon. The conductivity in grains includes 0.35 W/(m K) of tunnelling, which was calculated again with the walls' scattering added to the modes' widths.", "Tunnelling isn't calculated again for the mean values without four-phonon scattering and with one isotope of each element, but is held at 0.36 W/(m K).", "By the fitted force constants, the lowest optical mode at Γ is 115 cm⁻¹, with 100% of its kinetic energy on Ba; and the lowest mode of the waves that double the cell, at L, is 61 cm⁻¹, moving the atoms mostly across the wavevector, with 48% of its kinetic energy on Ba, 39% on Re and 13% on O. A mode can be low because its atoms are heavy, so these shares needn't show which atom is held most loosely.", "At 300 K its phonons are strongly damped. Heat then also shifts their frequencies, which is left out, and can change the value by a third or more.", "A separate calculation of its harmonic spectrum, by frozen waves, found no imaginary mode at its own wavevectors."]}, "run_times": {"this_property": ["Drawing of randomly displaced supercells: 1 s on 4 vCPUs (AMD EPYC).", "r²SCAN single point, 40 runs: from 11 s (30 atoms, 9 k-points) to 22 s (40 atoms, 12 k-points) on 4 vCPUs (AMD EPYC), summing to 12 min.", "r²SCAN single point, 16 runs (50 atoms): from 5 s to 10 s (both of those: 9 k-points) on 16 vCPUs (AMD EPYC), summing to 2.1 min.", "r²SCAN DFPT permittivity and Born charges with their ground state (10 atoms, 5×5×5 k-mesh, further k-points of its own for the field's response): 13 s on 4 vCPUs (AMD EPYC).", "phono3py and FourPhonon, phonon Boltzmann transport with three-phonon scattering and randomly sampled four-phonon processes, after a fit of force constants to given forces (10 atoms, 729 three-phonon q-points): 57 s on 16 vCPUs (AMD EPYC).", "Together these used 96 vCPU-minutes."]}}